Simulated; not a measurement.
{"formula": "La5Ru3Al2", "space_group": "I2_13", "property": "relaxed structure and formation energy", "method": {"name": "r²SCAN", "program": "dft", "known_error": "On alloys and other crystals with few anions or none in our tests, it missed measured formation enthalpies by 0.05 eV per atom and volumes by 1.5% on average. Its competing phases and elements may have used one too. Put on one zero, their energies agreed within 0.13 meV per atom in nine of ten, but about one magnetic run in fifty ended in another state."}, "notes": ["A learned potential took the relaxation's first steps, and DFT finished it. No distortion of lower symmetry was looked for, except any that an order of spins or orbitals brings, so the crystal may be unstable against one.", "The hull is built from a list of measured and predicted phases of these elements, in the same method. Most of those were relaxed by a learned potential and then loosely by DFT, which in a few left the potential's cell as it was.", "In our tests the cohesive energies of 22 transition metals missed by 0.4 eV per atom on average, and a compound carries its elements' errors in proportion.", "The states at the Fermi level are averaged over about 0.1 eV.", "A label such as La1 counts that element's sites, in the structure's order.", "The formation energy is relative to double hcp La, hcp Ru and fcc Al.", "Our list of phases has no other structure of this formula, so none was compared."], "values": {"formation_energy_eV_per_atom": -0.475, "energy_above_hull_meV_per_atom": 0, "cohesive_energy_eV_per_atom": 5.05, "band_gap_eV": 0.0, "states_at_fermi_level_per_eV_per_atom": 0.64, "unenhanced_sommerfeld_coefficient_mJ_per_K2_per_mol_of_atoms": 1.52, "density_g_per_cm3": 7.09, "volume_Å3_per_atom": 24.64, "magnetic_order": "none", "dimensions_of_bonding": 3, "is_polar": false, "nearest_neighbours_Å": {"Ru–Al": 2.63, "La–Ru": 2.8}, "neighbours": {"La1": "3 Ru at 2.97 Å, 1 Al at 3.23 Å and 9 La (3 at 3.56, 3 at 3.71 and 3 at 3.79 Å)", "La2": "4 Ru (2 at 2.80 and 2 at 3.40 Å, the nearest two 156° apart), 4 Al (2 at 3.29 and 2 at 3.39 Å) and 8 La (2 at 3.71, 2 at 3.79 and 4 at 4.00 Å)", "Ru": "2 Al at 2.63 Å and 6 La (2 at 2.80, 2 at 2.97 and 2 at 3.40 Å)", "Al": "3 Ru at 2.63 Å and 7 La (1 at 3.23, 3 at 3.29 and 3 at 3.39 Å)"}, "lowest_mixture_of_other_formulas": [{"formula": "La2Ru", "space_group": "Pnma", "share_of_atoms": 0.625, "formation_energy_eV_per_atom": -0.319, "structure_is_from": "OQMD"}, {"formula": "La2RuAl3", "space_group": "P6_3/mmc", "share_of_atoms": 0.25, "formation_energy_eV_per_atom": -0.572, "structure_is_from": "Alexandria"}, {"formula": "Ru2Al3", "space_group": "I4/mmm", "share_of_atoms": 0.125, "formation_energy_eV_per_atom": -0.766, "structure_is_from": "the Materials Project"}], "energy_above_that_mixture_meV_per_atom": -37}, "structure": {"cell": {"a": 9.952}, "sites": [["La", "8a", 0.1049, 0.1049, 0.1049], ["La", "12b", 0.4405, 0, 0.25], ["Ru", "12b", 0.8655, 0, 0.25], ["Al", "8a", 0.2924, 0.2924, 0.2924]], "relaxed_in": "r²SCAN", "before_relaxation": {"source": "a calculated one from the Materials Project", "space_group": "I2_13", "cell": {"a": 9.975}, "sites": [["La", "8a", 0.1056, 0.1056, 0.1056], ["La", "12b", 0.4399, 0, 0.25], ["Ru", "12b", 0.8672, 0, 0.25], ["Al", "8a", 0.2933, 0.2933, 0.2933]]}}, "notes_on_the_results": {"notes": ["The relaxed crystal is itself among the listed phases, one from the Materials Project, and the Materials Project or the COD lists a sample in its space group.", "No lower state came from starting with parallel or opposed spins."]}, "run_times": {"relaxation_and_ground_state": ["r²SCAN single point, 5 runs (20 atoms): from 18 s (4×4×4 k-mesh, light settings) to 45 s (4×4×4 k-mesh, spin-polarised, light settings) on 4 vCPUs (AMD EPYC), summing to 3.2 min.", "r²SCAN single point, 6 runs: from 13 s (20 atoms, 6×6×6 k-mesh) to 3.1 min (40 atoms, 32 k-points, spin-polarised, light settings) on 16 vCPUs (AMD EPYC), summing to 6.7 min.", "r²SCAN relaxation (20 atoms, 5×5×5 k-mesh, 5 steps): 25 s on 16 vCPUs (AMD EPYC).", "r²SCAN single point with band energies (20 atoms, 5×5×5 k-mesh, bands at 35 k-points): 30 s on 16 vCPUs (AMD EPYC).", "Together these used 2.2 vCPU-hours."]}}